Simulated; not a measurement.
{"formula": "Ba2Co2F11", "space_group": "P3_2", "property": "refractive index and optical absorption", "method": {"name": "r²SCAN+U by independent particles, moved to HSE06's gap, without excitons, local fields, phonons or spin–orbit coupling", "program": "dft", "known_error": "We have no test on magnets, and in our tests on 54 other crystals with direct gaps over 1.2 eV, it missed the refractive index measured below the gap by 3% on average."}, "notes": ["In a magnet one shift for all transitions is crude, and those within an ion's own shell, which colour many such crystals, are missing.", "The onsets share the error of HSE06's gap. In our tests on 44 magnetic insulators of 3d metals, HSE06 missed the measured gap, mostly an edge of absorption, by 0.7 eV on average, and was usually too wide.", "The remaining notes are on the crystal's structure and ground state.", "In our tests on five chlorides and bromides, the gap in r²SCAN with a U was up to 1.5 eV too narrow. We have tested no fluoride, whose gap may be several eV too narrow.", "r²SCAN+U can choose the wrong magnetic order, or give one to a crystal that really has none."], "caution": "The crystal's structure or ground state is in some doubt; see the notes after the results.", "values": {"refractive_index_at_long_wavelengths": 1.57, "electronic_permittivity": 2.46, "refractive_index_at_589_nm": 1.6, "refractive_index_at_589_nm_by_polarisation": {"across c": 1.58, "along c": 1.63}, "birefringence_at_long_wavelengths": 0.046, "birefringence_at_589_nm": 0.056, "abbe_number": 29, "onset_of_direct_absorption_at_1_per_μm_eV": 4.01, "onset_above_band_gap_eV": 0.01, "onset_of_direct_absorption_at_10_per_μm_eV": 4.88, "direct_absorption_at_589_nm_per_μm": 0, "efficiency_of_an_ideal_solar_cell_0.5_μm_thick_by_direct_absorption_percent": 0.0}, "structure": {"cell": {"a": 7.5, "c": 14.23}, "sites": [["Ba", "3a", 0.0215, 0.2261, 0], ["Ba", "3a", 0.496, 0.1677, 0.8293], ["Co", "3a", -0.0043, 0.7168, 0.9529], ["Co", "3a", 0.0828, 0.5348, 0.7715], ["F", "3a", -0.0192, 0.5491, 0.6524], ["F", "3a", 0.0382, 0.6126, 0.2356], ["F", "3a", 0.0196, 0.1412, 0.5623], ["F", "3a", 0.1647, 0.7908, 0.0657], ["F", "3a", 0.1697, 0.6171, 0.9113], ["F", "3a", 0.1983, 0.0302, 0.6791], ["F", "3a", 0.2273, 0.5494, 0.4232], ["F", "3a", 0.3843, 0.1003, 0.1648], ["F", "3a", 0.4003, 0.2931, 1.0175], ["F", "3a", 0.3831, 0.26, 0.4899], ["F", "3a", 0.553, 0.3862, 0.6728]], "relaxed_in": "r²SCAN+U (U = 2.3 eV on Co)", "starting_structure": "a calculated one from the Materials Project"}, "ground_state": {"method": "r²SCAN+U", "program": "dft", "energy_above_hull_meV_per_atom": 137, "magnetic_order": "ferrimagnetic"}, "notes_on_the_results": {"notes": ["Every transition is moved up by 1.84 eV, which makes the least direct gap 4.01 eV, as in HSE06. That is also its band gap, to within 0.02 eV.", "The transition across r²SCAN+U's least direct gap, at Γ, is weak: its Kane energy 2|p|²/m is 0.01 eV, as a mean over polarisations. That is summed over the 3 transitions within about 0.03 eV of the lowest. No transition at that point up to 3.0 eV higher has a mean Kane energy of 1 eV.", "Up to 11 eV, the mean ε₂, smoothed by 0.1 eV, has peaks of 1.9 at 5.2 eV, 1.4 at 7.8 eV and 0.63 at 9.0 eV.", "The remaining notes are on the crystal's structure and ground state.", "The crystal's relaxation moved far from the starting structure.", "Another structure of this formula, one from the Materials Project in space group P3_2 too but with its atoms arranged differently, lies 31 meV per atom below the crystal."]}, "run_times": {"this_property": ["HSE06 single point with band energies (45 atoms, 12 k-points, bands at 4 k-points, spin-polarised): 2.9 min on 32 vCPUs (AMD EPYC).", "r²SCAN+U single point with independent-particle optics (45 atoms, 72 k-points, 401 bands, k·p interpolation between the k-points, spin-polarised): 3.7 min on 16 vCPUs (AMD EPYC).", "r²SCAN+U single point with independent-particle optics (45 atoms, 72 k-points, 1 k-point for the optics, 126 empty bands, spin-polarised): 6.8 min on 16 vCPUs (AMD EPYC).", "Together these used 4.4 vCPU-hours."]}}